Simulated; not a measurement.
{"formula": "Ce3ONSe2", "space_group": "C2/m", "property": "magnetic ground state among collinear orders", "method": {"name": "r²SCAN", "program": "dft", "known_error": "On compounds of Ce, Yb and the actinides in our tests, it told rightly whether a magnet has a net moment or is an antiferromagnet in 29 of 41, and gave moments to 30 of 43 that have no magnetic order. Its competing phases and elements may have used any of our builds. Put on one zero, their energies agreed within 0.13 meV per atom in nine of ten, but about one magnetic run in fifty ended in another state."}, "notes": ["The moments are spins alone, and a site's is that within a sphere whose radius is about 0.4 of its atom's shortest bond.", "A label such as Ce1 counts that element's sites, in the structure's order.", "r²SCAN leaves the 4f electron of trivalent Ce at the Fermi level, which can make an insulator a metal. A partly filled 4f shell has several states in r²SCAN, and a calculation can end in one that is up to 0.1 eV per atom above the lowest.", "Beside the open 4f shell of trivalent Ce, Eu or Yb, the gap in r²SCAN usually opens at the 4f levels, and was 4 to 8 times too narrow in our tests on five oxides.", "The moment on Ce is the spin alone, without the orbital moment, which opposes the spin and is usually larger."], "caution": "Some of these results are doubtful; see the notes after them.", "structure": {"cell": {"a": 15.909, "b": 4.089, "c": 9.806, "beta": 91.86}, "sites": [["Ce", "4i", 0.0222, 0, 0.2779], ["Ce", "4i", 0.2116, 0, 0.6729], ["Ce", "4i", 0.3869, 0, 0.0437], ["O", "4i", 0.4764, 0, 0.8506], ["N", "4i", 0.1098, 0, 0.8215], ["Se", "4i", 0.2015, 0, 0.1581], ["Se", "4i", 0.384, 0, 0.4981]], "relaxed_in": "r²SCAN", "starting_structure": "a guess, made by putting other elements into another crystal's structure, and relaxing or resizing it with learned potentials"}, "values": {"magnetic_order": "ferromagnetic", "kind_of_order_is_decided_in_this_method": false, "net_moment_μB_per_formula_unit": 3.0, "magnetisation_T": 0.22, "site_moments_μB": {"Ce1": 0.92, "Ce2": 0.91, "Ce3": 0.86, "N": -0.05}, "list_of_orders_from_another_structure_or_filling": [{"order": "spins opposed in half of the Ce1–Ce3 pairs at 3.71 Å, all of the Ce3–Ce3 pairs at 3.73 Å, all of the Ce2–Ce3 pairs at 6.09 Å, none of the Ce1–Ce3 pairs at 6.31 Å and all of the Ce1–Ce2 pairs at 6.32 Å", "energy_meV_per_magnetic_atom": -19.7}, {"order": "spins opposed in half of the Ce1–Ce3 pairs at 3.71 Å, none of the Ce3–Ce3 pairs at 3.73 Å, all of the Ce2–Ce3 pairs at 6.09 Å, all of the Ce1–Ce3 pairs at 6.31 Å and none of the Ce1–Ce2 pairs at 6.32 Å", "energy_meV_per_magnetic_atom": -19.2}, {"order": "spins opposed in half of the Ce1–Ce3 pairs at 3.71 Å, none of the Ce3–Ce3 pairs at 3.73 Å, none of the Ce2–Ce3 pairs at 6.09 Å, none of the Ce1–Ce3 pairs at 6.31 Å and none of the Ce1–Ce2 pairs at 6.32 Å", "energy_meV_per_magnetic_atom": -18.0}, {"order": "spins opposed in half of the Ce1–Ce3 pairs at 3.71 Å, none of the Ce3–Ce3 pairs at 3.73 Å, all of the Ce2–Ce3 pairs at 6.09 Å, all of the Ce1–Ce3 pairs at 6.31 Å and all of the Ce1–Ce2 pairs at 6.32 Å", "energy_meV_per_magnetic_atom": -8.1}, {"order": "parallel spins", "energy_meV_per_magnetic_atom": 0}]}, "ground_state": {"method": "r²SCAN", "program": "dft", "energy_above_hull_meV_per_atom": 2}, "notes_on_the_results": {"notes": ["By their coarse meshes of k-points, the list's energies can be several meV off.", "The runs in the list of orders had another structure, spin state or filling of the orbitals than the ground state, so their energies don't measure the coupling of its spins.", "One structure of this formula that might lie lower, Ce₃ONSe₂ (from the Materials Project, space group Cm, with 21 atoms in its primitive cell), went uncalculated, so the energy above the hull may be too low.", "The magnetic order is undecided, since an order that lay near or below parallel spins in rougher runs has no final run on this structure. The values are for the lowest that has one. The pairs that Se bridges at over 140° are Ce–Se–Ce at 6.09 to 6.33 Å (172 to 178°).", "This is the lowest state found from 44 collinear starts. The list's distances and energies, per Ce, are from rougher runs with fewer k-points, on the structure to which parallel spins first relaxed. With the two compared states relaxed and with the full k-points, the best other state lies 3.8 meV per Ce higher. The list leaves out further states, from −17.8 up.", "Parallel spins gain 22 meV per Ce by a distortion that changes the crystal's symmetry, to which an opposed order led. Much of that gain may come from another filling of the f orbitals, and not from the atoms' moves.", "A distortion to a lower symmetry shifts atoms by up to 0.01 Å, which is averaged out in the structure that is given.", "Another order, which lay 10.5 meV per Ce below parallel spins in the rougher runs, has no final run on this state's structure. So their lead may be smaller."]}}